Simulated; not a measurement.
{"formula": "NiPt2", "space_group": "Pm", "property": "relaxed structure and formation energy", "method": {"name": "r²SCAN", "program": "dft", "known_error": "On magnetic metals in our tests, it missed measured formation enthalpies by 0.08 eV per atom and volumes by 2% on average. Its competing phases and elements may have used any of our builds. Put on one zero, their energies agreed within 0.13 meV per atom in nine of ten, but about one magnetic run in fifty ended in another state."}, "notes": ["A learned potential took the relaxation's first steps, and DFT finished it. No distortion of lower symmetry was looked for, except any that an order of spins or orbitals brings, so the crystal may be unstable against one.", "The values with spin–orbit coupling rest on a further run, with no atom moved and the spins started along c. All the others leave it out.", "The hull is built from a list of measured and predicted phases of these elements, in the same method. Most of those were relaxed by a learned potential and then loosely by DFT, which in a few left the potential's cell as it was.", "In our tests the cohesive energies of 22 transition metals missed by 0.4 eV per atom on average, and a compound carries its elements' errors in proportion.", "The states at the Fermi level are averaged over about 0.1 eV.", "A label such as Ni1 counts that element's sites, in the structure's order.", "The formation energy is relative to ferromagnetic fcc Ni and fcc Pt.", "r²SCAN can give a metal moments that are too large, or that the real one lacks, and can choose the wrong order."], "structure": {"cell": {"a": 6.071, "b": 3.818, "c": 7.652, "beta": 108.64}, "sites": [["Ni", "1a", 0, 0, 0], ["Ni", "1a", 0.3321, 0, 0.8408], ["Ni", "1a", 0.6622, 0, 0.1621], ["Ni", "1b", 0.9923, 0.5, 0.7494], ["Pt", "1a", 0.0033, 0, 0.5131], ["Pt", "1a", 0.3335, 0, 0.3266], ["Pt", "1a", 0.6767, 0, 0.6802], ["Pt", "1b", 0.3129, 0.5, 0.0622], ["Pt", "1b", 0.3311, 0.5, 0.5984], ["Pt", "1b", 0.6678, 0.5, 0.4144], ["Pt", "1b", 0.6708, 0.5, 0.9266], ["Pt", "1b", 0.9955, 0.5, 0.2464]], "relaxed_in": "r²SCAN", "before_relaxation": {"source": "a calculated one from the Alexandria database", "space_group": "Pm", "cell": {"a": 6.125, "b": 3.83, "c": 7.702, "beta": 108.23}, "sites": [["Ni", "1a", 0, 0, 0], ["Ni", "1a", 0.3294, 0, 0.8427], ["Ni", "1a", 0.6642, 0, 0.1644], ["Ni", "1b", 0.9995, 0.5, 0.7597], ["Pt", "1a", 0.0016, 0, 0.5144], ["Pt", "1a", 0.334, 0, 0.3303], ["Pt", "1a", 0.6746, 0, 0.6824], ["Pt", "1b", 0.3209, 0.5, 0.07], ["Pt", "1b", 0.3297, 0.5, 0.6008], ["Pt", "1b", 0.6676, 0.5, 0.4177], ["Pt", "1b", 0.6713, 0.5, 0.9279], ["Pt", "1b", 0.9953, 0.5, 0.2476]]}}, "values": {"formation_energy_eV_per_atom": -0.074, "energy_above_hull_meV_per_atom": 51, "cohesive_energy_eV_per_atom": 5.41, "band_gap_eV": 0.0, "states_at_fermi_level_per_eV_per_atom": 0.95, "unenhanced_sommerfeld_coefficient_mJ_per_K2_per_mol_of_atoms": 2.24, "density_g_per_cm3": 17.74, "volume_Å3_per_atom": 14.0, "magnetic_order": "ferromagnetic", "kind_of_order_is_decided_in_this_method": true, "net_moment_μB_per_formula_unit": 1.58, "formation_energy_with_spin_orbit_eV_per_atom": -0.065, "band_gap_with_spin_orbit_eV": 0.0, "states_at_fermi_level_with_spin_orbit_per_eV_per_atom": 1.03, "dimensions_of_bonding": 3, "is_polar": true, "nearest_neighbours_Å": {"Ni–Pt": 2.56, "Pt–Pt": 2.61, "Ni–Ni": 2.63}, "neighbours": {"Ni1, Ni2 and Ni4": "8 Pt at 2.56 to 2.74 Å and 4 Ni at 2.63 to 2.73 Å [cuboctahedron]", "Ni3": "2 Ni at 2.63 and 2.71 Å and 10 Pt at 2.64 to 2.82 Å [cuboctahedron]", "Pt1 and Pt8": "4 Ni at 2.64 to 2.82 Å and 8 Pt at 2.61 to 2.81 Å [cuboctahedron]", "Pt2": "2 Ni at 2.67 and 2.68 Å and 10 Pt at 2.71 to 2.84 Å [cuboctahedron]", "Pt3": "4 Ni (1 at 2.60, 2 at 2.64 and 1 at 2.74 Å) and 8 Pt at 2.68 to 2.84 Å [cuboctahedron]", "Pt4": "7 Ni at 2.56 to 2.77 Å and 5 Pt at 2.69 to 2.86 Å [cuboctahedron]", "Pt5": "3 Ni at 2.66 Å and 9 Pt at 2.68 to 2.83 Å [cuboctahedron]", "Pt6": "3 Ni (1 at 2.69 and 2 at 2.71 Å) and 9 Pt at 2.69 to 2.86 Å [cuboctahedron]", "Pt7": "5 Pt (1 at 2.61 and 4 at 2.69 Å) and 7 Ni at 2.64 to 2.73 Å [cuboctahedron]"}, "lowest_mixture_of_other_formulas": [{"formula": "Ni3Pt5", "space_group": "P4/mmm", "share_of_atoms": 0.727, "formation_energy_eV_per_atom": -0.125, "structure_is_from": "Alexandria"}, {"formula": "Ni2Pt7", "space_group": "P-31m", "share_of_atoms": 0.273, "formation_energy_eV_per_atom": -0.093, "structure_is_from": "Alexandria"}], "energy_above_that_mixture_meV_per_atom": 42}, "notes_on_the_results": {"notes": ["The crystal lies 51 meV per atom above another structure of this formula, one from Alexandria in space group I4/mmm. That structure has a formation energy of −0.125 eV per atom and 13.9 Å³ per atom, and is listed with 3 atoms in its primitive cell. On its own mesh of k-points, that structure's gap is zero in r²SCAN."]}, "run_times": {"relaxation_and_ground_state": ["The learned potential PET-OMat, first guess at the structure, which DFT may not use (12 atoms): 11 s on 4 vCPUs (AMD EPYC).", "r²SCAN single point, 2 runs (12 atoms): 44 s (50 k-points, spin-polarised) and 50 s (270 k-points, light settings) on 4 vCPUs (Intel Xeon).", "r²SCAN single point, 50 runs (spin-polarised): from 13 s (12 atoms, 270 k-points, light settings) to 6.6 min (24 atoms, 135 k-points, light settings) on 16 vCPUs, summing to 73 min.", "r²SCAN relaxation, 4 runs (spin-polarised): from 28 s (12 atoms, 240 k-points, 5 steps) to 6.2 min (24 atoms, 264 k-points, 4 steps) on 16 vCPUs, summing to 10 min.", "r²SCAN single point with band energies (12 atoms, 528 k-points, bands at 326 k-points, spin-polarised): 3.2 min on 16 vCPUs (Intel Xeon).", "r²SCAN single point with density of states (12 atoms, 120 k-points, 960-point k-mesh for the density of states, spin-polarised): 64 s on 16 vCPUs (Intel Xeon).", "r²SCAN+SOC single point with density of states (12 atoms, 120 k-points, 960-point k-mesh for the density of states): 5.7 min on 16 vCPUs (Intel Xeon).", "Together these used 25 vCPU-hours."]}}